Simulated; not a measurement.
{"formula": "Hg2Zn2OF6", "space_group": "Fd-3m", "property": "relaxed structure and formation energy", "method": {"name": "r²SCAN", "program": "dft", "known_error": "On oxides and halides in our tests, it missed measured formation enthalpies by 0.07 eV per atom and volumes by 1% on average. Its competing phases and elements may have used one too. Put on one zero, their energies agreed within 0.13 meV per atom in nine of ten, but about one magnetic run in fifty ended in another state."}, "notes": ["A learned potential took the relaxation's first steps, and DFT finished it. No distortion of lower symmetry was looked for, except any that an order of spins or orbitals brings, so the crystal may be unstable against one.", "The values with spin–orbit coupling rest on a further run, with no atom moved. All the others leave it out.", "The hull is built from a list of measured and predicted phases of these elements, in the same method. Most of those were relaxed by a learned potential and then loosely by DFT, which in a few left the potential's cell as it was.", "Our list of phases has no other structure of this formula, so none was compared.", "The gap of a halide in r²SCAN is typically 25 to 35% too narrow, by our tests.", "With spin–orbit coupling a gap in r²SCAN is usually too narrow, so it needn't be nearer the real one than the gap without."], "values": {"formation_energy_eV_per_atom": -1.968, "energy_above_hull_meV_per_atom": 0, "cohesive_energy_eV_per_atom": 3.06, "band_gap_eV": 1.33, "gap_is_direct": true, "least_direct_gap_eV": 1.33, "density_g_per_cm3": 7.76, "volume_Å3_per_atom": 12.88, "magnetic_order": "none", "formation_energy_with_spin_orbit_eV_per_atom": -1.959, "band_gap_with_spin_orbit_eV": 1.15, "least_direct_gap_with_spin_orbit_eV": 1.15, "dimensions_of_bonding": 3, "is_polar": false, "nearest_neighbours_Å": {"Zn–F": 2.0, "Hg–O": 2.26}, "neighbours": {"Hg": "2 O at 2.26 Å (180° apart) and 6 F at 2.59 Å", "Zn": "6 F at 2.00 Å [ZnF₆ octahedron, angles 85 to 95°]", "O": "4 Hg at 2.26 Å", "F": "2 Zn at 2.00 Å (134° apart) and 2 Hg at 2.59 Å"}, "shortest_distances_of_other_pairs_Å": {"Hg–Hg": 3.69, "Hg–Zn": 3.69, "Zn–Zn": 3.69}, "lowest_mixture_of_other_formulas": [{"formula": "ZnF2", "space_group": "P4_2/mnm", "share_of_atoms": 0.545, "formation_energy_eV_per_atom": -2.591, "structure_is_from": "the Materials Project"}, {"formula": "Hg2OF2", "space_group": "Cmcm", "share_of_atoms": 0.455, "formation_energy_eV_per_atom": -1.152, "structure_is_from": "our own calculations"}], "energy_above_that_mixture_meV_per_atom": -32}, "measured": ["Measured at an unlisted temperature: a = 10.333 Å (Bernard et al., Journal of Solid State Chemistry 14, 328, 1975; COD 1534258). The relaxed volume is 2.7% larger. In the measured cell, the relaxed fractional coordinates put every atom within 0.08 Å of its measured place.", "Measured: volume 12.54 Å³/atom (diffraction)."], "structure": {"origin_choice": 2, "cell": {"a": 10.426}, "sites": [["Hg", "16c", 0, 0, 0], ["Zn", "16d", 0.5, 0.5, 0.5], ["O", "8a", 0.125, 0.125, 0.125], ["F", "48f", 0.4246, 0.125, 0.125]], "relaxed_in": "r²SCAN", "before_relaxation": {"source": "a measured one from the Crystallography Open Database", "space_group": "Fd-3m", "origin_choice": 2, "cell": {"a": 10.333}, "sites": [["Hg", "16c", 0, 0, 0], ["Zn", "16d", 0.5, 0.5, 0.5], ["O", "8a", 0.125, 0.125, 0.125], ["F", "48f", 0.4321, 0.125, 0.125]]}}, "notes_on_the_results": {"notes": ["Through its 2 O and 6 F, Hg shares edges with 6 Hg and 6 Zn. Through its 6 F, Zn shares edges with 6 Hg, and corners with 6 Zn (Zn–F–Zn 134°).", "The formation energy is relative to solid Hg, hcp Zn, O₂ molecules and F₂ molecules.", "The relaxed crystal is itself among the listed phases, one from the Materials Project, and the Materials Project or the COD lists a sample in its space group.", "No moments survive from a start with parallel spins.", "The band gap is direct, at Γ."]}, "run_times": {"relaxation_and_ground_state": ["r²SCAN single point, 3 runs (22 atoms): from 7 s (3×3×3 k-mesh) to 9 s (5×5×5 k-mesh) on 4 vCPUs (AMD EPYC), summing to 25 s.", "r²SCAN relaxation (22 atoms, 3×3×3 k-mesh, 4 steps): 10 s on 4 vCPUs (AMD EPYC).", "r²SCAN single point with band energies, 2 runs (22 atoms, 3×3×3 k-mesh): 6 s (bands at 2 k-points) and 11 s (bands at 20 k-points) on 4 vCPUs (AMD EPYC).", "r²SCAN+SOC single point with band energies, 2 runs (22 atoms, 3×3×3 k-mesh): 9 s (with a search for the band edges over many further k-points) and 11 s (bands at 6 k-points) on 16 vCPUs (AMD EPYC).", "Together these used 8.8 vCPU-minutes."]}}